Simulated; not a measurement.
{"formula": "La2Au2Si3", "space_group": "Cmcm", "property": "electric field gradients and quadrupole couplings", "method": {"name": "r²SCAN", "program": "dft", "known_error": "These runs use's own PAW data, which differ from the ground state's."}, "notes": ["The gradients are for atoms at rest. Vzz is the tensor's principal value of largest size. A coupling is the size of eQVzz/h, for the isotope's tabulated quadrupole moment Q (Stone, IAEA, INDC(NDS)-0833, 2021). A site's number counts its element's sites in the structure's order.", "Spin–orbit coupling is left out, which can move the gradients at and beside Au. In our tests it moved some heavy elements' by next to nothing, and Bi's in Bi₂Se₃ by over half."], "caution": "Some of these results are doubtful; see the notes after them.", "structure": {"cell": {"a": 4.548, "b": 18.678, "c": 6.997}, "sites": [["La", "4c", 0, 0.0523, 0.25], ["La", "4c", 0, 0.8428, 0.25], ["Au", "8f", 0, 0.3179, 0.5521], ["Si", "4c", 0, 0.2233, 0.25], ["Si", "8f", 0, 0.4445, 0.0789]], "relaxed_in": "r²SCAN", "starting_structure": "a calculated one from the Alexandria database"}, "values": {"sites": {"La1": {"Vzz_1e21_V_per_m2": 2.08, "asymmetry": 0.15, "isotope": "139La", "quadrupole_coupling_size_MHz": 10.4, "highest_NQR_line_MHz": 2.22}, "La2": {"Vzz_1e21_V_per_m2": -4.35, "asymmetry": 0.47, "isotope": "139La", "quadrupole_coupling_size_MHz": 21.6, "highest_NQR_line_MHz": 4.53}, "Au": {"Vzz_1e21_V_per_m2": 10.2, "asymmetry": 1.0, "isotope": "197Au", "quadrupole_coupling_size_MHz": 135, "highest_NQR_line_MHz": 77.6}, "Si1": {"Vzz_1e21_V_per_m2": -3.26, "asymmetry": 0.38}, "Si2": {"Vzz_1e21_V_per_m2": -2.59, "asymmetry": 0.37}}}, "ground_state": {"method": "r²SCAN", "program": "dft", "energy_above_hull_meV_per_atom": 88, "magnetic_order": "none"}, "notes_on_the_results": {"notes": ["By Löwdin's projections in the DFT code, Au's d orbitals hold 9.58 electrons, and dxy + dx²−y² − (dxz + dyz)/2 − dz² is 0.00, with z along the axis of Vzz. These counts move charge from anions to cations, so they compare only between sites with like neighbours, and to about 0.03 electron. A positive imbalance makes Vzz more positive, but uneven p orbitals, which aren't counted, often outweigh it.", "The gradient at Au is less sure than the known error says. Those of linear gold(I) were 11 to 38% too small, and those of square-planar gold(III) up to 1.9 mm/s off, most of all where the measured one is near zero.", "At La1, La2, Si1 and Si2, a coarser mesh of k-points may change the gradient by up to a quarter, or by 0.04 × 10²¹ V/m² where it is small.", "Where the asymmetry is near 1, Vzz's sign and axis say little."]}, "run_times": {"this_property": ["r²SCAN single point with electric field gradients (14 atoms, 756 k-points): 91 s on 4 vCPUs (Intel Xeon).", "r²SCAN single point with electric field gradients on a coarser k-mesh as a check (14 atoms, 360 k-points): 71 s on 4 vCPUs (Intel Xeon).", "r²SCAN single point (14 atoms, 360 k-points): 19 s on 16 vCPUs (AMD EPYC).", "Together these used 16 vCPU-minutes."]}}